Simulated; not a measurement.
{"material": "amorphous Si₅₃Al₄₀Zr₇ oxide", "nominal_atomic_percent": {"Al": 14.29, "O": 64.29, "Si": 18.93, "Zr": 2.5}, "how_its_cells_were_made": "The learned potential PET-MAD-S 1.6 cooled 6 melts of about 98 atoms (starting temperature 3700 to 4400 K) at 81 to 98 K/ps, with its pressure corrected to DFT's, to 45% of their starting temperature, and then to 300 K in a few ps. VASP, in r²SCAN+rVV10 without spin, then relaxed each glass's atoms and volume at 0 K. Springs kept the hot anions from pairing. So fast a quench leaves more disorder than a real glass has, and the composition may really crystallise or unmix.", "cell": "Number 2 of 6. One cell's values scatter about the glass's.", "atoms_in_the_cell": {"Al": 14, "O": 63, "Si": 19, "Zr": 2}, "structure": {"method": "A learned potential's quench, last relaxed in r²SCAN+rVV10 by our DFT code.", "cubic_cell_side_angstrom": 10.965, "positions_angstrom": {"Al": [[6.25, 8.9, 2.3], [5.3, 0.03, 10.62], [1.48, 3.18, 4.6], [4.73, 8.04, 5.27], [7.74, 4.71, 7.97], [8.66, 6.91, 10.27], [1.64, 5.54, 0.87], [5.82, 3.0, 6.55], [8.27, 1.66, 8.03], [3.67, 4.3, 7.75], [7.57, 3.44, 3.83], [1.3, 9.53, 7.55], [4.43, 9.65, 7.71], [5.45, 4.67, 2.15]], "O": [[4.4, 7.89, 7.1], [7.17, 1.69, 3.13], [2.4, 2.81, 8.75], [3.57, 0.51, 7.35], [9.05, 6.91, 2.89], [8.26, 5.85, 0.58], [7.48, 10.09, 2.54], [2.56, 2.11, 5.46], [6.76, 5.84, 7.23], [4.33, 5.31, 9.0], [4.01, 0.95, 9.92], [8.9, 5.59, 9.04], [0.35, 3.77, 5.82], [8.81, 1.8, 9.67], [0.45, 1.73, 10.05], [4.6, 2.75, 7.9], [9.91, 1.9, 1.21], [4.62, 7.51, 10.03], [7.24, 4.76, 2.64], [2.71, 6.0, 2.17], [0.14, 6.11, 1.48], [0.06, 9.57, 8.69], [0.23, 6.64, 4.18], [4.72, 0.43, 2.66], [0.21, 8.59, 2.51], [9.99, 7.94, 10.45], [5.49, 9.81, 9.21], [10.87, 6.35, 7.37], [7.67, 10.77, 5.03], [4.71, 5.21, 3.58], [2.84, 9.31, 8.5], [3.25, 10.59, 4.77], [2.25, 4.76, 4.46], [1.67, 7.96, 6.8], [7.22, 0.34, 7.6], [5.99, 6.88, 5.05], [4.74, 4.55, 6.34], [5.2, 2.98, 2.21], [5.01, 5.29, 0.61], [9.25, 4.4, 7.02], [7.26, 7.87, 9.9], [9.11, 3.25, 4.52], [2.55, 6.31, 10.46], [6.73, 4.1, 5.23], [5.81, 1.5, 5.69], [0.18, 4.16, 8.96], [1.62, 3.91, 0.18], [5.46, 9.86, 6.24], [1.28, 10.84, 6.42], [0.62, 2.45, 3.3], [7.14, 3.09, 7.81], [4.96, 9.01, 3.61], [1.15, 9.33, 0.18], [9.51, 1.88, 6.81], [5.63, 9.39, 0.62], [0.78, 0.19, 2.07], [6.23, 1.08, 0.64], [2.75, 9.58, 2.31], [9.59, 0.61, 3.45], [3.21, 7.09, 4.7], [6.59, 7.24, 2.09], [9.86, 10.61, 10.79], [2.43, 5.47, 7.33]], "Si": [[7.85, 6.23, 2.05], [8.05, 0.23, 3.54], [1.14, 3.16, 9.83], [6.55, 0.13, 6.16], [9.95, 1.26, 10.66], [1.2, 9.63, 1.77], [10.23, 5.16, 8.14], [4.17, 5.97, 10.45], [9.81, 3.19, 5.96], [10.73, 9.34, 10.24], [3.84, 10.2, 3.32], [10.73, 1.35, 2.52], [2.59, 0.59, 5.91], [3.61, 1.66, 8.57], [3.24, 5.8, 3.66], [5.87, 8.51, 10.18], [6.01, 5.5, 5.84], [5.79, 1.53, 2.1], [10.67, 7.05, 2.7]], "Zr": [[2.94, 7.22, 8.31], [1.21, 6.23, 5.79]]}}, "density": {"method": "The volume that VASP's r²SCAN+rVV10 gave after the learned potential's quench.", "known_error": "It was 4% from the measured density (root mean square) in 45 oxide glasses and dense films.", "g_per_cm3": 2.65}, "thermal_conductivity": {"method": "Calculated by the harmonic theory of Allen and Feldman, in r²SCAN+rVV10 without spin, by our plane-wave PAW DFT code. That relaxed the cell's atoms again at its volume, to 0.003 eV/Å, and found its force constants by perturbation theory, at 500 eV and Γ. They were interpolated to 4×4×4 wavevectors, with the long-ranged forces of the Born charges. A mode's diffusivity sums its couplings to the others by the heat flux, and we gave that sum's delta function a Gaussian's standard deviation of 1.5 meV, which is four spacings of the lower half of the modes. The modes have Bose–Einstein statistics, and the structure is frozen at every temperature. Anharmonicity, the long free paths of sound waves, any electrons' heat and a film's interfaces are left out.", "known_error": "It usually reads low, and it failed its check on films. For about 55 bulk oxide glasses at room temperature, it gave a median 0.8 of the measured value, and 0.65 to 1.1 for eight in ten. About a quarter of those were measured as diffusivities, which we multiplied by our own heat capacities. For 19 oxide and nitride films the median was 0.8 too, but that range was 0.5 to 1.6, and it predicted the changes between one laboratory's films no better than assuming none. In–Zn and In–Ga–Zn oxides read 0.45 to 0.75, and no oxide of Hf or Zr could be checked. Other temperatures are nearly unchecked, and the cold values can be much lower still, as Si₃N₄'s was at 100 K.", "at_300_k_w_per_m_k": 0.97, "along_x_y_and_z_at_300_k_w_per_m_k": [0.95, 0.987, 0.973], "by_temperature_w_per_m_k": {"100 K": 0.453, "150 K": 0.651, "200 K": 0.792, "250 K": 0.894, "300 K": 0.97, "400 K": 1.07, "500 K": 1.13, "600 K": 1.17}}, "dielectric_response": {"method": "Perturbation theory in r²SCAN+rVV10 by our DFT code, on a shifted 2×2×2 mesh, with the ions' part from the harmonic modes at Γ. One soft mode can dominate that part in a cell.", "known_error": "These weren't themselves checked against measurements. In 356 oxide cells both constants were a median 2% above those of a method in VASP, whose static constant erred by about 25% against measured oxides. That one was 1.6 to 1.8 times too high for five of nine films with much La or Zr, and only 0.4 to 0.6 of the four highest measured constants, those of Nb₂O₅, SrTa₂O₆, LaLuO₃ and a bismuth borate.", "electronic_dielectric_constant": 2.45, "static_dielectric_constant": 5.77, "mean_born_charges_e": {"Al": 2.75, "O": -1.71, "Si": 3.19, "Zr": 4.25}}, "run_times": ["r²SCAN+rVV10 relaxation, perturbation theory with a field and Allen–Feldman sums in our DFT code (98 atoms): 360 s on 16 vCPUs (AMD EPYC)."]}